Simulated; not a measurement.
{"formula": "La2Fe2C3", "space_group": "C2/m", "property": "magnetic moments under pressure", "method": {"name": "r²SCAN, from cells of slightly less and more volume with the shape and atoms relaxed, at 0 K", "program": "dft", "known_error": "In our tests of r²SCAN on three strongly magnetic metals, the net moment's fall with pressure was within 12% of the measured one in two of them, but three times too small in YFe₂, and in 29 crystals whose d ln m/d ln V was 1 or more, another meta-GGA found no magnetic order in half, and typically differed by a factor of two in the rest."}, "notes": ["The remaining notes are on the crystal's structure and ground state.", "r²SCAN puts the magnetic metals Cr, Fe and Co too low in energy beside many of their compounds, so one that has been made can seem unstable, most of all where that element is among its competing phases.", "r²SCAN can give a metal moments that are too large, or that the real one lacks, and can choose the wrong order."], "structure": {"cell": {"a": 10.187, "b": 3.622, "c": 5.823, "beta": 104.5}, "sites": [["La", "4i", 0.3955, 0, 0.6875], ["Fe", "4i", 0.1614, 0, 0.9094], ["C", "2a", 0, 0, 0], ["C", "4i", 0.3021, 0, 0.2035]], "relaxed_in": "r²SCAN", "starting_structure": "a calculated one from the Alexandria database"}, "values": {"log_moment_slope_with_log_volume": 3.07, "hydrostatic_bulk_modulus_GPa": 100}, "ground_state": {"method": "r²SCAN", "program": "dft", "energy_above_hull_meV_per_atom": 119, "magnetic_order": "antiferromagnetic"}, "notes_on_the_results": {"notes": ["With 2% less and more volume (steps of 0.02 in ln V), and the shape and atoms relaxed, in the same magnetic order, the pressure changes by +2.09 and −1.91 GPa, which is a bulk modulus of 100 GPa. Each 1% of volume changes a by 0.39%, b by 0.33% and c by 0.34%, and the angles too.", "The integral of the spin density's size, which is 0.65 μB per atom, changes by −6.37% when squeezed and by +5.91% when stretched, so d ln m/d ln V is 3.07."]}, "run_times": {"this_property": ["r²SCAN relaxation in a fixed cell, 7 runs (7 atoms, 784 k-points, spin-polarised): from 37 s (1 step) to 2.7 min (4 steps) on 16 vCPUs (Intel Xeon), summing to 9.4 min."]}}